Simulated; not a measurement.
{"formula": "TaSi2", "space_group": "I4/mmm", "property": "surface energy and work function", "of": {"face": "(0 0 1)", "termination": "Si, with Ta at 1.37 Å beneath it as cut"}, "method": {"name": "r²SCAN on a slab", "program": "dft", "known_error": "In our r²SCAN tests, work functions were 0.2 eV too low on average and up to 0.7 (37 faces of 16 crystals), and five elements' mean surface energies within 21% of measurement; compounds' are untested."}, "notes": ["The surface stress is rough: in our test on one face of a metal, it went from 0.8 to 1.9 N/m with the mesh and the thickness.", "The cut breaks 37.5 Si–Si (2.67 Å) and 18.7 Ta–Si (2.70 Å) bonds per nm², for the two new faces together.", "The slab is bare and stoichiometric. A learned potential (PET-OMat) chose its cut and starting positions, from which r²SCAN relaxed it. A reconstruction may have been missed, and no other thickness was tried.", "The values leave out spin–orbit coupling."], "caution": "The crystal's structure or ground state is in some doubt; see the notes after the results.", "values": {"surface_energy_J_per_m2": 1.94, "work_function_eV": 4.15, "tensile_surface_stress_averaged_over_directions_N_per_m": -3.5, "outer_atoms_move_out_from_slab_middle_A": {"Si": -0.28}}, "measured": ["Measured on TaSi2 (P6222): work function 4.71 eV (298 K)."], "structure": {"cell": {"a": 3.267, "c": 8.153}, "sites": [["Ta", "2a", 0, 0, 0], ["Si", "4e", 0, 0, 0.3317]], "relaxed_in": "r²SCAN", "starting_structure": "a calculated one from the Alexandria database", "slab": {"atoms": 12, "thickness_A": 16.3, "surface_cell": {"a": 3.27, "b": 3.27, "gamma": 90.0}}}, "ground_state": {"method": "r²SCAN", "program": "dft", "energy_above_hull_meV_per_atom": 82, "magnetic_order": "none"}, "notes_on_the_results": {"notes": ["The remaining notes are on the crystal's structure and ground state.", "The crystal lies 82 meV per atom above another structure of this formula, a measured one (COD 1532207) in space group P6_422."]}, "run_times": {"this_property": ["The learned potential PET-OMat, first guess at the structure, which DFT may not use (3 atoms): 10 s on 4 vCPUs (AMD EPYC).", "The learned potential PET-OMat, screening and relaxations of candidate slabs, 3 runs (at most 112 atoms): from 17 s (1 face) to 2.0 min (12 faces) on 16 vCPUs (AMD EPYC), summing to 2.7 min.", "r²SCAN relaxation in a fixed cell, 3 runs (cell with vacuum): from 12 s (12 atoms, 144 k-points, 5 steps) to 20 s (15 atoms, 144 k-points, 5 steps) on 16 vCPUs (AMD EPYC), summing to 48 s.", "r²SCAN single point, 2 runs (cell with vacuum): 16 s (21 atoms, 144 k-points) and 20 s (15 atoms, 289 k-points) on 16 vCPUs (AMD EPYC).", "r²SCAN single point, 4 runs: from 16 s (3 atoms, 4,176 k-points) to 23 s (3 atoms, 6,358 k-points) on 4 vCPUs (AMD EPYC), summing to 79 s.", "Together these used 71 vCPU-minutes.", "These runs were for 3 cuts of its faces together."]}}